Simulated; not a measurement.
{"step": "cyclo[CH2CH2CH2CHCHCH]* → chd* + H*", "abbreviations": {"chd": "1,3-cyclohexadiene, C6H8"}, "face": "Rh(111)", "about": "Part of a network of reactions for the thermal atomic layer deposition of Rh on itself. The slab was cut from the crystal at rev-vdW-DF2's lattice (a = 3.811 Å), and is 6.6 Å thick, with its lowest 50% of atoms held. In rev-vdW-DF2's tests of this slab with Cl, CO and an adatom, a finer k-mesh than the energies' moved an energy of adsorption by up to 0.01 eV (0.6%), a wider cell (where the site was the same) by 0.04 eV (2.1%), and more held layers by 0.06 eV (3.0%), where the percentages are of those energies' mean size. The clean slab has no moment in rev-vdW-DF2, but r²SCAN+rVV10 has a magnetic state that is 3 meV an atom lower, which isn't used.", "method": "Plane-wave PAW DFT in our DFT code. rev-vdW-DF2 made the structures and vibrations, from starts that learned potentials proposed, and r²SCAN+rVV10, optB88-vdW and RPBE are single points on those structures. optB88-vdW is close kin to rev-vdW-DF2, so their agreement shows little, and RPBE has no dispersion, so it binds large fragments too weakly. A star marks what is adsorbed. Each fragment is alone in its cell on a clean face, where a film that grows is crowded and rough. Energies are electronic, with no zero-point energy unless they say so. The slab is Rh64, with its lowest 32 atoms held, in a cell of 1.01 nm² by 25 Å, with a dipole correction. Its k-mesh is 2×2 shifted for structures and 3×3 shifted for energies, which are extrapolated from a Gaussian smearing of 0.2 eV. Each energy had a search for lower electronic states. rev-vdW-DF2's also tested for a magnet, and the other methods have spin only where it found one. Wavenumbers are with the slab held still, so by the reduced mass the stretch of a bond to one of its atoms is too low, by up to about half where that atom is much the lighter. Reactants and products are each at their lowest found, and apart, from runs that aren't among those timed here. Atoms count as bonded within 1.22 times the sum of their covalent radii plus 0.1 Å, and hollows of different stacking aren't told apart.", "search": "The learned potential PET-MAD began 18 scans and 40 guesses with the bonds half made, and refined the lowest, which it also tried at 24 other places. Another learned potential climbed from 32 copies of the lowest tops. DFT tried 4 of the lowest paths, and a lower one may exist. Moves between sites and conformers are taken to be faster than the step. One calculator jumped between all these structures, which is the likely cause of any warning on its trajectory's energy.", "known_errors": ["Against 15 barriers of small molecules on Ru, Rh, Ir and NiAl, derived from measurements (three are those of functionals that match molecular beams, one of them RPBE), the mean absolute error was 0.41 eV (46% of the mean size) in rev-vdW-DF2, 0.50 (55%) in r²SCAN+rVV10, 0.35 (39%) in optB88-vdW and 0.16 (18%) in RPBE. On average rev-vdW-DF2 put the 7 from the gas 0.56 eV (77%) too low, the 5 splittings on the surface 0.29 eV (31%) too low and the 3 recombinations 0.28 eV (22%) too high. In rev-vdW-DF2, 29 differences between them of over 0.2 eV (0.87 on average) were 58% off, and 86% had the right sign. So rev-vdW-DF2 missed our pass mark (0.2 eV and 25%, with differences under 50% off and 85% right in sign). RPBE met it. Trends between faces are barely tested. No measured case had a halogen, a precursor or a large ligand, or was on Mo or a silicide.", "A random 162 steps were searched again on PET-MAD alone, about three times as hard and from another seed. In rev-vdW-DF2 its top was over 0.1 eV lower (about 14% of a typical barrier) in 24, and that much higher in 11. Only 10 of the lower ones were converged saddles that lead to the products, and those were at most 0.5 eV lower.", "As a test of the program alone, VASP made r²SCAN+rVV10 single points on the same structures for 1099 steps of smaller fragments without spin. Its barriers differed from our DFT code's by a mean 0.004 eV (0.6% of their mean size), and by at most 0.03."], "outcome": "The top is a saddle that was converged on DFT's forces, with a negative curvature along its mode. DFT relaxations from its two sides gave the structures before and after it. Those could stop at 0.05 eV/Å, so either may be a shelf and no true minimum.", "top_above_the_reactants_eV": {"rev-vdW-DF2": 0.5, "r²SCAN+rVV10": 0.49, "optB88-vdW": 0.59, "RPBE": 0.65, "range": "0.16 eV, 29% of their mean size (0.10 eV without RPBE)"}, "reaction_energy_eV": {"rev-vdW-DF2": -0.23, "r²SCAN+rVV10": -0.29, "optB88-vdW": -0.15, "RPBE": -0.04, "range": "0.25 eV, 141% of their mean size (0.14 eV without RPBE)", "signs": "agree"}, "rates": {"about": "By transition-state theory, at kT/h over the highest in free energy of the top and the two sides, with no tunnelling, diffusion or count of equivalent paths. Where two fragments meet, a constant is per site, and is to be multiplied by both coverages. The adsorbate's atoms vibrate harmonically on a rigid slab, with imaginary modes and those under 50 cm⁻¹ raised to that, which understates the entropy of what is loosely bound.", "°C": [200, 300, 400], "forward": {"rev-vdW-DF2_zero_point_change_to_the_top_eV": -0.14, "rev-vdW-DF2_prefactor_over_the_top_at_300_°C_per_s": "4.4e+12", "log10_rate_constant_per_s": {"rev-vdW-DF2": [8.7, 9.4, 10.0], "r²SCAN+rVV10": [8.8, 9.5, 10.0], "optB88-vdW": [7.7, 8.6, 9.3], "RPBE": [7.1, 8.1, 8.9], "range": [1.7, 1.4, 1.1], "range_without_RPBE": [1.1, 0.9, 0.7]}}, "backward": {"rev-vdW-DF2_zero_point_change_to_the_top_eV": 0.0, "rev-vdW-DF2_prefactor_over_the_top_at_300_°C_per_s": "1.5e+13", "log10_rate_constant_per_s": {"rev-vdW-DF2": [5.2, 6.7, 7.7], "r²SCAN+rVV10": [4.7, 6.3, 7.3], "optB88-vdW": [5.1, 6.6, 7.6], "RPBE": [5.8, 7.1, 8.1], "range": [1.1, 0.8, 0.8], "range_without_RPBE": [0.5, 0.4, 0.4]}}}, "in_rev-vdW-DF2": {"apart": {"cyclo[CH2CH2CH2CHCHCH]*": "C to 1 Rh (×3); H to 1 Rh", "chd*": "C to 1 Rh (×4)", "H*": "H to 3 Rh"}, "along_the_path": {"before": {"eV_against_the_top_on_the_structures_mesh": -0.37, "parting_C11–H13_Å": 1.13, "bonded": "C to 1 Rh (×3)"}, "top": {"eV_against_the_top_on_the_structures_mesh": 0.0, "parting_C11–H13_Å": 1.48, "bonded": "C to 1 Rh (×4); H to 1 Rh"}, "after": {"eV_against_the_top_on_the_structures_mesh": -0.69, "parting_C11–H13_Å": 2.53, "bonded": "C to 1 Rh (×4); H to 3 Rh"}}, "at_the_top": {"bonds_to_the_slab_Å": {"C1–Rh(s)": [2.23], "C3–Rh(s)": [2.15], "C11–Rh(s)": [2.29], "H13–Rh(s)": [1.62], "C14–Rh(s)": [2.13]}, "own_bonds_Å": {"C1–C3": 1.43, "C3–C5": 1.51, "C5–C8": 1.53, "C8–C11": 1.53, "C1–C14": 1.46, "C11–C14": 1.5}, "bader_charge_e": -0.05, "bader_charges_e": {"C1": -0.09, "C3": -0.08, "C5": 0.04, "C8": 0.06, "C11": -0.09, "C14": -0.08}, "work_function_eV": {"clean": 5.43, "with_it": 4.29}, "d_band_centre_of_the_bonded_atoms_when_clean_eV": -1.77, "largest_move_of_a_slab_atom_Å": 0.18, "wavenumbers_cm-1": "829i 92 97 124 154 242 321 363 409 432 511 547 565 712 786 803 816 872 887 903 953 970 1051 1069 1118 1137 1146 1184 1238 1283 1303 1320 1355 1371 1403 1420 1890 2551 2896 2941 2946 2959 2975 2982 3027", "structure_Å": "C1 0.00 0.00 2.14; H2 1.02 0.36 2.34; C3 -1.09 0.91 2.29; H4 -0.83 1.94 2.55; C5 -2.42 0.43 2.82; H6 -3.26 0.56 2.07; H7 -2.74 1.08 3.65; C8 -2.39 -1.03 3.26; H9 -3.41 -1.42 3.39; H10 -1.90 -1.09 4.25; C11 -1.59 -1.93 2.33; H12 -1.54 -2.96 2.72; H13 -2.66 -2.47 1.46; C14 -0.18 -1.45 2.09; H15 0.60 -2.04 2.58; Rh(s) -0.78 0.68 0.17; Rh(s) -2.13 -1.74 0.11; Rh(s) 0.54 -1.73 0.10"}}, "run_times": ["a search for a fragment's poses with the learned potential PET-MAD (79 atoms): 677 s on 16 vCPUs (AMD EPYC).", "a search for a step's saddles with the learned potential PET-MAD (79 atoms): 1,458 s on 16 vCPUs (AMD EPYC).", "rev-vdW-DF2 search for a saddle and its ends in our DFT code, with the learned potential PET-MAD choosing the steps, 2 runs (79 atoms): 576 to 843 s each on 16 vCPUs (AMD EPYC).", "rev-vdW-DF2 relaxation of a slab in our DFT code (64 atoms): 27 s on 16 vCPUs (AMD EPYC).", "rev-vdW-DF2 single point on a slab in our DFT code, with a search for lower electronic states, 3 runs (64 to 79 atoms): 18 to 425 s each on 16 vCPUs (AMD EPYC).", "r²SCAN+rVV10 single point on a slab in our DFT code, with a search for lower electronic states, 2 runs (64 to 79 atoms): 101 to 284 s each on 16 vCPUs (AMD EPYC).", "optB88-vdW single point on a slab in our DFT code, with a search for lower electronic states, 2 runs (64 to 79 atoms): 40 to 95 s each on 16 vCPUs (AMD EPYC).", "RPBE single point on a slab in our DFT code, with a search for lower electronic states, 2 runs (64 to 79 atoms): 29 to 68 s each on 16 vCPUs (AMD EPYC).", "searches for saddles and their ends with a learned potential, and not DFT (79 atoms): 20 s on one shared H100.", "rev-vdW-DF2 force constants of an adsorbate by finite differences in our DFT code, 3 runs (79 atoms): 586 to 660 s each on 16 vCPUs (AMD EPYC)."]}